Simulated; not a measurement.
{"formula": "Sr2InSbSe5", "space_group": "Cmc2_1", "property": "spin–orbit splittings at the band edges", "method": {"name": "r²SCAN with spin–orbit coupling", "program": "dft", "known_error": "In our tests on 11 semiconductors with no atom heavier than tellurium, r²SCAN's split-off energies were typically 5% under the measured ones (in Carrier and Wei, arXiv:cond-mat/0403409), while its gaps are usually too narrow, and its spin splittings have had only one test against measurement (Sakano et al., arXiv:1205.3005)."}, "notes": ["The bands, and so the gap, were made self-consistent with spin–orbit coupling, with no atom moved.", "Coordinates of k are in the reciprocal axes of the conventional cell.", "The remaining notes are on the crystal's structure and ground state.", "Without spin–orbit coupling, a narrow gap in r²SCAN+rVV10 of a compound of Sb, Te, Hg or Tl can be too wide as well as too narrow."], "values": {"r²SCAN_gap_without_the_coupling_eV": 1.16, "r²SCAN_gap_with_the_coupling_eV": 1.14, "valence_top_at": "near k = (0.25, 1, 0)", "conduction_bottom_at": "Γ", "valence_spin_splitting_meV": 12, "conduction_spin_splitting_meV": 0, "conduction_spin_splitting_coefficient_α_eV_Å": 0.18}, "structure": {"cell": {"a": 4.192, "b": 18.493, "c": 12.849}, "sites": [["Sr", "4a", 0, 0.1113, 0], ["Sr", "4a", 0, 0.1285, 0.3738], ["In", "4a", 0, 0.4405, 0.2381], ["Sb", "4a", 0, 0.2181, 0.6616], ["Se", "4a", 0, 0.0445, 0.621], ["Se", "4a", 0, 0.2807, 0.0143], ["Se", "4a", 0, 0.3099, 0.3237], ["Se", "4a", 0, 0.3593, 0.6838], ["Se", "4a", 0, 0.4949, 0.9125]], "relaxed_in": "r²SCAN+rVV10", "starting_structure": "a calculated one from the Alexandria database"}, "ground_state": {"method": "r²SCAN+rVV10", "program": "dft", "energy_above_hull_meV_per_atom": 7, "magnetic_order": "none"}, "notes_on_the_results": {"notes": ["Without the coupling, neither edge is a threefold level that lies clear of the other bands, so no split-off energy is given.", "Spins at the valence edge: the band's two branches lie 12 meV apart, with their spins along [0 1 0]. The edge is a valley away from the k-points at which time reversal makes them meet, so it has no linear coefficient.", "Spins at the conduction edge: the band's two branches lie within 1 meV of each other. Near Γ they part by 2αk, with a linear coefficient α of 0.18 eV Å along [1 0 0] and next to nothing across it. The spins keep mostly to one axis, along [0 1 0]. Their component along it makes up 94% of their squared length, with each direction of k weighted by its splitting squared. Rashba's pattern makes up 27% of the spins' squared length, with the same weights."]}, "run_times": {"this_property": ["r²SCAN single point, 2 runs (18 atoms): 23 s (20 k-points) and 59 s (80 k-points) on 4 vCPUs (AMD EPYC).", "r²SCAN single point with band energies (18 atoms, 20 k-points, bands at 48 k-points): 20 s on 16 vCPUs (AMD EPYC).", "r²SCAN single point with band energies (18 atoms, 20 k-points, bands at 10 k-points): 35 s on 4 vCPUs (AMD EPYC).", "r²SCAN+SOC single point with band energies (18 atoms, 20 k-points, with a search for the band edges over many further k-points): 2.3 min on 16 vCPUs (AMD EPYC).", "Together these used 50 vCPU-minutes."]}}